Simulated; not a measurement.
{"formula": "MgHgSe2", "space_group": "P3m1", "property": "orbital make-up of the electronic states", "method": {"name": "r²SCAN+rVV10, with Löwdin's projections of the states", "program": "our DFT code", "known_error": "In our tests on 61 crystals, our DFT code and VASP agreed within 0.05 eV on a centre and 1 point on a share nine times in ten, but another choice of orbitals often changes a share by 10 to 60% of itself, and typically moves a centre by 0.1 eV, or by 0.3 for an early metal's d and 0.7 for a metal's p."}, "notes": ["Our DFT code projects the states on free atoms' orbitals, made orthogonal by Löwdin's method, and our own script averages over energy, so counts and shares are approximate.", "A shell's centre is the mean energy of the middle 80% of its filled states, over all its element's atoms, and its marks are the means around their 10% and 90% points. Its count includes its share of the bonds, so a formally empty shell has one too.", "Energies are from the valence-band top, and states are counted down to −17 eV. A shell may have gaps between its marks, so its centre is a mean and needn't be a level. Weight in a distant band can pull a mark far out, and the centre too.", "The shares of the highest filled and the lowest empty state are means over any states that are degenerate with them. Those within 0.3 eV can differ, since a flatter band nearby can outweigh that state.", "These states are calculated without spin–orbit coupling, which would split Hg 5d and Se 4p.", "The remaining notes are on the crystal's structure and ground state.", "Without spin–orbit coupling, a narrow gap in r²SCAN+rVV10 of a compound of Sb, Te, Hg or Tl can be too wide as well as too narrow.", "With spin–orbit coupling a gap in r²SCAN+rVV10 is usually too narrow, so it needn't be nearer the real one than the gap without."], "caution": "Some of these results are doubtful; see the notes after them.", "structure": {"cell": {"a": 4.061, "c": 6.881}, "sites": [["Mg", "1a", 0, 0, 0], ["Hg", "1b", "1/3", "2/3", 0.4706], ["Se", "1b", "1/3", "2/3", 0.8377], ["Se", "1c", "2/3", "1/3", 0.2608]], "relaxed_in": "r²SCAN+rVV10", "starting_structure": "a calculated one from the Alexandria database"}, "values": {"filled_shells": {"Hg 5d": {"electrons_per_atom": 10.0, "centre_eV": -6.44, "lower_mark_eV": -6.8, "upper_mark_eV": -5.4}, "Se 4p": {"electrons_per_atom": 5.2, "centre_eV": -2.09, "lower_mark_eV": -5.1, "upper_mark_eV": -0.6}}, "shares_within_0.3_eV_of_the_valence_band_top_percent": {"Se 4p": 92, "Hg 5d": 5, "the rest": 3}, "shares_within_0.3_eV_of_the_conduction_band_bottom_percent": {"Se 4p": 25, "the rest": 75}, "shares_of_the_highest_filled_state_percent": {"Se 4p": 93, "Hg 5d": 5, "the rest": 2}, "shares_of_the_lowest_empty_state_percent": {"Se 4p": 16, "the rest": 84}}, "ground_state": {"method": "r²SCAN+rVV10", "program": "our DFT code", "energy_above_hull_meV_per_atom": 80, "magnetic_order": "none"}, "notes_on_the_results": {"notes": ["At the conduction-band bottom the band is so light that few k-points lie near it, so the shares within 0.3 eV of it may be off by 10 points.", "The rest of the states lies in shells that aren't named, such as most elements' outer s, or in no orbital, as between the atoms. At the conduction-band bottom it is so large that the named shells are a poor description. Most metals' empty p shells aren't projected on, so their neighbours' counts and shares take in part of that weight.", "The remaining notes are on the crystal's structure and ground state.", "Another structure of this formula, one from Alexandria in space group Pmn2_1, lies 45 meV per atom below the crystal."]}, "run_times": {"this_property": ["Our DFT code, r²SCAN+rVV10 single point with density of states (4 atoms, 320 k-points, 2,048-point k-mesh for the density of states): 36 s on 4 vCPUs (Intel Xeon)."]}}